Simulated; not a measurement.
{"formula": "Ti3Ir", "space_group": "Pm-3n", "property": "vacancy", "of": {"defect": "Ir vacancy", "charge": 0}, "method": {"name": "r²SCAN supercell, relaxed in a fixed cell", "program": "dft", "known_error": "In 25 pure metals the vacancy's energy was 0.3 eV from the measured one on average and up to 1.1 eV off; no alloy or metallic compound was checked, and of magnetic compounds only two oxides, whose O vacancies were 0.3 and 0.9 eV too high."}, "notes": ["It is in a ferrimagnetic supercell of 64 atoms that repeats every 10.0 Å.", "In the compound the chemical potential of Ir is at most its element's, and wherever it is lower, the vacancy costs less by as much.", "The values leave out spin–orbit coupling."], "caution": "The crystal's structure or ground state is in some doubt; see the notes after the results.", "values": {"formation_energy_with_its_atom_put_in_its_element_eV": 5.13, "the_same_with_no_atom_moved_eV": 5.49, "element_as": "fcc Ir (space group Fm-3m)", "change_of_net_moment_muB": 0.1}, "structure": {"cell": {"a": 5.004}, "sites": [["Ti", "6c", 0.25, 0, 0.5], ["Ir", "2a", 0, 0, 0]], "relaxed_in": "r²SCAN", "starting_structure": "a measured one from the Crystallography Open Database"}, "ground_state": {"method": "r²SCAN", "program": "dft", "energy_above_hull_meV_per_atom": 0, "magnetic_order": "ferrimagnetic", "kind_of_order_is_decided_in_this_method": false}, "notes_on_the_results": {"notes": ["Relaxing moves the nearest atoms: 12 Ti by 0.08 Å outwards on average.", "A learned potential (PET-OMat) gave DFT its first guess, and found no other low minimum by pushing the atoms around this vacancy.", "The remaining notes are on the crystal's structure and ground state.", "The magnetic order is undecided, since the lowest states are too close to rank with confidence. DFT often gives a metal weak moments that the real one lacks, so this one's may not be real."]}, "run_times": {"this_property": ["The learned potential PET-OMat, relaxations of a supercell with a vacancy (63 atoms, 1 defect position): 24 s on 16 vCPUs (Intel Xeon).", "r²SCAN relaxation in a fixed cell, 2 runs (3×3×3 k-mesh, spin-polarised, 5 steps): 6.3 min (63 atoms) and 8.6 min (64 atoms) on 16 vCPUs (AMD EPYC).", "r²SCAN single point, 3 runs (spin-polarised): from 19 s (8 atoms, 1,024 k-points) to 44 min (63 atoms, 128 k-points) on 16 vCPUs, summing to 47 min.", "r²SCAN single point (8 atoms, 6×6×6 k-mesh, spin-polarised): 32 s on 4 vCPUs (AMD EPYC).", "Together these used 17 vCPU-hours.", "Its runs, timed or not, include those on the perfect crystal, but not any shared ones behind its element's energy."]}}